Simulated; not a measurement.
{"material": "CuAl with Pt on 2 of 10 Cu sites and Pb on 4 of 10 Al sites", "family": "alloyed compounds of solder joints and wire bonds", "design": {"compound": "CuAl", "pad_additive": "Pt", "pad_percent": 20, "solder_additive": "Pb", "solder_percent": 40}, "formula": "Cu4PtAl3Pb2", "started_from": "a measured structure of the plain compound (El-Boragy et al., Journal of the Less-Common Metals 29, 133, 1972; Crystallography Open Database 9017528)", "space_group_of_that_start": "C2/m", "method": "r²SCAN, at 0 K, with the cell and atoms relaxed and without spin–orbit coupling", "check_against_measurements": {"summary": "For plain compounds the change of volume passed its check against diffraction, where differences between two missed by 1.6 percentage points (root mean square, 106 crystals), or 2.1 for those of Fe and Co (19). So did an additive's effect on it in alloys without Fe or Co, missing by 0.8 in 10 series. The heat was compared with calorimetry on 52 crystals, and on 11 additions, whose effects it missed by 3.7 kJ for each mole of atoms, against a bar of 2.5, and the energy above rivals is unchecked.", "properties": {"change of volume": {"bar": "missed, with an error in an additive's effect of 1.01 percentage points in alloys with Fe or Co, the only ones that missed, against a bar of 1 and 1.7 for predicting no change", "least_change_taken_as_resolved": "2.2 percentage points"}, "heat of reaction": {"bar": "missed, with an error in a change of 11 kJ for each mole of atoms, against a bar of 8 and 27 for predicting no change", "least_change_taken_as_resolved": "11.1 kJ/mol of atoms"}}}, "warnings": "The compound is in the lowest of the ordered structures that were tried, which isn't always the one that is known, and it may form only when hot or under pressure. Most measured compounds of Cu, Ni, Fe and Co give out more heat than is calculated, so a positive heat needn't mean that one doesn't form. The rivals are the elements and a list of binary compounds, calculated in the same way, with no solid solutions or ternary compounds. Phonons aren't tested.", "volume_change_on_forming_from_the_solid_elements_percent": 0.62, "heat_of_formation_kJ_per_mole_of_atoms": -17.12, "energy_above_its_rivals_kJ_per_mole_of_atoms": 20.3, "rivals_lowest_mixture_by_shares_of_the_atoms": {"Pb": 0.2, "Cu3Al": 0.333, "Cu9Al4": 0.217, "Pt2Al3": 0.25}, "largest_move_of_an_atom_on_relaxing_angstrom": 1.19, "largest_strain_of_the_cells_shape_percent": 19.3, "passes_the_test_of_stability": false, "test_of_stability": "On relaxing, no atom moves by over 0.6 Å and the cell's shape strains by at most 12%. The crystal also lies at most 5 kJ for each mole of atoms above its rivals, or, if the compound without additives already lies above its own rivals, at most 5 kJ more than that.", "volume_cubic_angstrom_per_atom": 17.217, "density_g_per_cm3": 9.111, "structure_before_relaxing": {"cell_angstrom": [[6.7951, 0.0, 0.0], [2.7971, 6.1936, 0.0], [2.82, 1.8203, 8.086]], "symbols": ["Cu", "Cu", "Cu", "Cu", "Cu", "Pb", "Al", "Pb", "Pb", "Pb", "Cu", "Cu", "Cu", "Pt", "Pt", "Al", "Al", "Al", "Al", "Al"], "fractional_positions": [[0.0, 0.0, 0.0], [0.228, 0.554, 0.0545], [0.772, 0.446, 0.4455], [0.76, 0.728, 0.128], [0.24, 0.272, 0.372], [0.5, 0.5, 0.25], [0.543, 0.147, 0.0775], [0.457, 0.853, 0.4225], [0.013, 0.223, 0.191], [0.987, 0.777, 0.309], [0.0, 0.0, 0.5], [0.228, 0.554, 0.5545], [0.772, 0.446, 0.9455], [0.76, 0.728, 0.628], [0.24, 0.272, 0.872], [0.5, 0.5, 0.75], [0.543, 0.147, 0.5775], [0.457, 0.853, 0.9225], [0.013, 0.223, 0.691], [0.987, 0.777, 0.809]]}, "structure_after_relaxing": {"cell_angstrom": [[6.4557, 0.0979, -0.6349], [2.74, 5.9319, -0.7901], [2.0033, 1.1673, 8.7578]], "symbols": ["Cu", "Cu", "Cu", "Cu", "Cu", "Pb", "Al", "Pb", "Pb", "Pb", "Cu", "Cu", "Cu", "Pt", "Pt", "Al", "Al", "Al", "Al", "Al"], "fractional_positions": [[0.03302, 0.0368, -0.03621], [0.29434, 0.62411, 0.00914], [0.71279, 0.36196, 0.51322], [0.80745, 0.80455, 0.07098], [0.16088, 0.17713, 0.45126], [0.47725, 0.33532, 0.29879], [0.60461, 0.20609, -0.01047], [0.57227, 0.78813, 0.36349], [0.01532, 0.35702, 0.17286], [1.07071, 0.84038, 0.28158], [-0.05911, -0.04751, 0.56605], [0.17098, 0.50925, 0.57489], [0.77252, 0.48306, 0.92903], [0.72187, 0.70345, 0.65754], [0.24861, 0.30301, 0.86149], [0.46261, 0.52783, 0.74318], [0.4909, 0.11987, 0.62367], [0.47711, 0.88025, 0.90525], [-0.02219, 0.23589, 0.70954], [0.9882, 0.75345, 0.81421]]}, "additives_sites": "One ordered arrangement, the lowest that the learned potential PET-MAD found on relaxing candidates. It also gave the starting volume.", "run_times": ["search of arrangements with the learned potential PET-MAD (20 atoms): 107 s on 16 vCPUs (AMD EPYC).", "r²SCAN relaxation of the cell, 2 runs (20 atoms): 1,104 to 1,633 s each on 16 vCPUs (AMD EPYC).", "r²SCAN bands in the DFT code (20 atoms): 247 s on 16 vCPUs (Intel Xeon)."]}